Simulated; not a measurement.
{"film": "amorphous In–Ga–Zn oxide (In:Ga:Zn = 2:3:1)", "defect": "an oxygen vacancy", "series": "Oxygen vacancies in amorphous In–Ga–Zn oxide (In:Ga:Zn = 2:3:1), from site to site", "method": "Plane-wave PAW DFT in our DFT code, at the one k-point (¼, ¼, ¼) and at the film's own fixed lattice. r²SCAN found the structures, with the middle of a smooth cutoff at 330 eV in the searches and then at 540 eV. HSE06, DD-PBE0 and HISS are single points at those structures, at 510 eV. DD-PBE0 has 1/ε∞ = 0.282 of exact exchange, by the film's calculated ε∞, and HISS is a double range-separated hybrid. An even number of electrons was relaxed without spin, and then tested for a lower magnetic state in r²SCAN, but in the hybrids only at saddles with a narrow gap. \"HSE06, relaxed\" is no single point, but has each structure converged again in HSE06. At each charge DFT relaxed starting structures about the site, and for a full shell that stayed there a learned potential proposed more. The lowest form at the site was taken, which needn't be the lowest in the cell. Where hops were searched, it then settled, step by step, into any lower minimum that it reaches with its electrons kept, either over less than 0.2 eV or, if that minimum is no hop away, by a way no higher than its lowest hop. Values are for the settled form unless they say otherwise. A vacancy lies at that O site of the perfect film which is left over when all O are matched to those by the least movement, so it can move while trapped electrons stay on some of the same metals. An ionised one often settles at another site, and its main level then includes that move. Annealing, which wasn't done, would let an ionised one find lower sites and the glass close up further about it, and so raise its levels. A formation energy has the Fermi level at the conduction edge, counts O from ½O₂ and H from ½H₂ at rest, and has Kumagai and Oba's correction for a charge's images. A level (q/q′) is the Fermi level at which those charges tie. Levels are counted from the same method's conduction edge in the perfect cell, with its atoms at rest, so a negative one is in the gap and a positive one in the band. That edge is at Γ, from a 2×2×2 mesh. Electrons that spread over more than a quarter of the atoms are the band's, and give no value. Atoms' shares and charges, lengths and harmonic wavenumbers are r²SCAN's. A free energy adds the ideal gas and three modes for each atom that comes or goes, and no other change in the film's vibrations or edges. To see whether the glass itself had relaxed, each full shell's form was undone, with any missing O put back in the best of up to 25 holes. A form one hop away wasn't, and may include such a gain. It's the end of one of the lowest few hops, and others may end lower. In, Ga and Zn count as bonded to O within 2.65, 2.35 and 2.5 Å, and to H within 2.45, 2.2 and 2.25. A bond to O is broken or made if it passes that by 0.15 Å on both sides. Coordinates are in Å from the O, the vacant site, the H or the middle of two H.", "film's_making": "The film is modelled by 8 cubic, periodic and stoichiometric cells of 174 atoms, with no surface and no hydrogen of their own. A learned potential cooled each from a melt, at 10 K/ps from 1,900 to 700 K, at no pressure. r²SCAN relaxed the cells to zero pressure, though a cube keeps a shear stress of about 1 GPa, and aged them: it put a vacancy (neutral, and +2) or a proton at each O, or a hydride beside each metal atom, relaxed, undid that and relaxed again, and kept any form that was over 0.04 eV lower with no O–O or metal–metal bond. A wider search can still find lower ones. A sputtered or ALD film isn't made so, and its structure may differ.", "known_errors": "At 34 sites r²SCAN's search was repeated with twice the effort and another seed. Of their 60 forms, 49 kept their energy within 0.05 eV. Seven came out lower, by up to 0.4 eV (about 30% of r²SCAN's gap), and four higher, by up to 0.75. Forms in five compositions were relaxed again in cells eight times as large, in r²SCAN at the lower cutoff and with no new search. Some bare vacancies then gave their electrons to the band, and fell by 0.4 to 1.5 eV (30% of r²SCAN's gap or more), so the small cell can hold forms that a film wouldn't. They were all three neutral ones whose filled level lay within 0.3 eV of the conduction edge, three of 13 from there to 0.7, and seven of nine at +1 within 0.6, but none of 13 deeper forms. With electrons kept at the defect, 39 levels moved by 0.05 eV (root mean square; 4% of that gap), and 81 formation energies by 0.06, but 20 others, in which more than five atoms move over 0.5 Å, by 0.18 (15%). At the same structures, 16 r²SCAN levels differed in VASP by 0.04 eV, and 40 formation energies by 0.07 (root mean squares; 3 and 5% of the gap). From each method's conduction edge, 29 levels lay on average 0.57 eV higher in r²SCAN than in the RPA with G₀W₀'s edge, and 0.40 higher in HSE06 (19 and 14% of G₀W₀'s gap). DD-PBE0's and HISS's differed from the RPA's by 2 and 5% of it (root mean squares), though their gaps are 17% wider. Where the ionised vacancy barely stays at its site, how far it settles depends on the search. ", "lab_check": "We found no measured thermodynamic level or formation energy of this defect in an amorphous film, so those and their trends with composition are unchecked. In crystalline ZnO, each method makes the vacancy deep, with no stable +1 charge, as is observed. Its filled level's depth there was 32% (1.0 eV) less than its absorption peak's energy in HSE06, which misses our bar of 0.8 eV, and 9 to 11% less in DD-PBE0 and HISS. With no bar set, 53 neutral vacancies' filled levels in amorphous InGaZnO₄ were compared with the mean optical depths of states in two sorts of transistor, which were put down to vacancies only by comparison with DFT. On average HSE06's were 17 and 31% too shallow, DD-PBE0's 36 and 13% too deep, and HISS's within 15%. HSE06's gap of amorphous InGaZnO₄ is 21% under measured ones, and DD-PBE0's and HISS's are 8 to 9% over.", "cell": {"atoms": "In24 Ga36 Zn12 O102", "side_Å": 12.95, "film's_density_g/cm³": 5.81}, "site": "cell 5, site 104 (In2Ga2), an O that was chosen at random, apart from its cell's others, but its defect then led to a lower form of the cell, in which it needn't be a typical one", "that_O_in_the_perfect_film": {"its_metals_(and_how_many_O_each_has)": "Ga at 1.87 Å (4 O), Ga at 2.00 Å (5 O), In at 2.27 Å (6 O), In at 2.40 Å (5 O)", "Bader_charge_e": -1.32, "electron's_potential_energy_over_the_mean_at_O_eV": -0.13, "atoms_within_3.5_Å_xyz": "O 0.00 0.00 0.00; Ga 1.82 0.28 -0.32; Ga -0.68 -1.84 -0.39; In -1.74 1.07 -0.99; In -0.75 0.87 2.11; O -2.41 -0.99 -0.89; O -1.43 -1.85 1.46; O -2.60 1.04 1.05; O 0.81 -2.96 -0.10; O 2.80 0.36 1.21; O 0.67 2.35 1.92; O 2.20 1.84 -1.21; O 2.65 -1.06 -1.34; O -0.37 -2.15 -2.28; O -0.78 1.00 -2.89; O -0.66 3.01 -0.83; O 0.48 -0.29 3.27"}, "cell's_gap_eV": {"r²SCAN": 1.67, "HSE06": 2.78, "DD-PBE0": 3.8, "HISS": 3.74, "HSE06, relaxed": 2.84}, "calculated_static_permittivity_in_the_correction": 12.9, "charges": [{"charge": "+2", "starting_structures": "30, of which 8 went to another place or bonding", "film's_change": {"furthest_move": "Ga by 0.56 Å", "move_over_0.5_Å": "1 Ga and 1 In", "bonds_made": "1 Zn–O"}, "atoms_within_3.5_Å_xyz": "Ga 2.31 0.31 -0.42; In -1.92 1.14 -1.02; Ga -0.88 -2.36 -0.48; O -2.31 -0.97 -0.88; O -1.38 -1.96 1.35; In -0.87 1.24 2.43; O -2.53 1.07 1.11; O 0.73 2.34 1.88; O 0.85 -2.97 -0.13; O -0.81 1.03 -2.81; O 2.17 1.88 -1.20; O -0.69 2.96 -0.78; O 2.86 0.37 1.25; O -0.34 -2.17 -2.31; O 0.37 -0.20 3.25; O 2.77 -1.13 -1.38", "formation_energy_eV": {"r²SCAN": 4.73, "HSE06": 4.98, "DD-PBE0": 5.9, "HISS": 6.17, "HSE06, relaxed": 5.05}, "of_which_the_images'_correction_in_r²SCAN_eV": 0.48, "a_lower_form_one_hop_away": {"hop": "the vacancy moves", "barrier_in_r²SCAN_eV": 0.26, "formation_energy_eV": {"r²SCAN": 3.06, "HSE06": 3.25, "DD-PBE0": 4.17, "HISS": 4.35, "HSE06, relaxed": 3.29}}}, {"charge": "+1", "starting_structures": "5", "trapped_electrons": {"of_the_highest_filled_level": "Ga with 3 O has 34% (and gains 0.51 e), In with 5 O has 6% (and gains 0.12 e)", "closest_of_those_metals": "Ga–In at 3.80 Å, against 3.71 in the perfect film"}, "film's_change": {"furthest_move": "Ga by 0.54 Å", "move_over_0.5_Å": "1 Ga", "bonds_made": "1 Zn–O"}, "trapped_electrons'_Kohn–Sham_level_eV": {"r²SCAN": -0.57, "HSE06": -1.05, "DD-PBE0": -1.93, "HISS": -1.57, "HSE06, relaxed": -1.13}, "formation_energy_eV": {"r²SCAN": 4.62, "HSE06": 4.71, "DD-PBE0": 5.22, "HISS": 5.59, "HSE06, relaxed": 4.73}, "of_which_the_images'_correction_in_r²SCAN_eV": 0.13}, {"charge": "0", "starting_structures": "35", "trapped_electrons": {"of_the_highest_filled_level": "Ga with 3 O has 24% (and gains 0.69 e), In with 5 O has 15% (and gains 0.45 e)", "closest_of_those_metals": "Ga–In at 3.07 Å, against 3.71 in the perfect film"}, "film's_change": {"furthest_move": "Ga by 0.57 Å", "move_over_0.5_Å": "1 Ga", "bonds_broken": "1 Ga–O"}, "atoms_within_3.5_Å_xyz": "Ga 1.59 0.31 -0.41; In -1.37 0.90 -0.98; Ga -0.91 -2.36 -0.47; In -0.88 1.13 2.32; O -2.36 -1.07 -0.91; O -1.44 -1.96 1.37; O 2.63 0.38 1.13; O -2.61 0.99 1.12; O 2.60 -1.04 -1.36; O 0.79 -3.05 -0.16; O 2.24 1.86 -1.26; O 0.63 2.43 1.94; O -0.59 3.01 -0.88; O 0.35 -0.23 3.25; O -0.42 -2.26 -2.34; O -0.75 1.07 -3.06", "trapped_electrons'_Kohn–Sham_level_eV": {"r²SCAN": -0.72, "HSE06": -1.28, "DD-PBE0": -2.16, "HISS": -1.77, "HSE06, relaxed": -1.38}, "formation_energy_eV": {"r²SCAN": 4.56, "HSE06": 4.34, "DD-PBE0": 4.41, "HISS": 4.79, "HSE06, relaxed": 4.34}, "a_lower_form_one_hop_away": {"hop": "the vacancy moves", "barrier_in_r²SCAN_eV": 2.03, "formation_energy_eV": {"r²SCAN": 3.77, "HSE06": 3.56, "DD-PBE0": 3.63, "HISS": 3.97, "HSE06, relaxed": 3.56}}}], "level_(+2/0)_from_the_conduction_edge_eV": {"r²SCAN": -0.09, "HSE06": -0.32, "DD-PBE0": -0.74, "HISS": -0.69, "HSE06, relaxed": -0.35}, "that_level_with_the_lower_forms_one_hop_away_eV": {"r²SCAN": 0.35, "HSE06": 0.15, "DD-PBE0": -0.27, "HISS": -0.19, "HSE06, relaxed": 0.13}, "stable_charge_at_the_conduction_edge,_before_any_hop": {"r²SCAN": "0", "HSE06": "0", "DD-PBE0": "0", "HISS": "0", "HSE06, relaxed": "0"}, "those_methods_agree_on_it": true, "levels_with_every_charge_at_the_chosen_site_eV": {"(+2/+1)": {"r²SCAN": -0.11, "HSE06": -0.26, "DD-PBE0": -0.68, "HISS": -0.58, "HSE06, relaxed": -0.32}, "(+1/0)": {"r²SCAN": -0.07, "HSE06": -0.37, "DD-PBE0": -0.81, "HISS": -0.8, "HSE06, relaxed": -0.39}}, "correlation_energy_U_there,_the_second_electron's_level_less_the_first's_eV": {"r²SCAN": 0.04, "HSE06": -0.11, "DD-PBE0": -0.13, "HISS": -0.22, "HSE06, relaxed": -0.07}, "notes": ["Adding this defect and undoing it lowered the cell by 0.14 eV in r²SCAN, so the search began again from the lower cell, in which the chosen O may have moved, and all values are counted from that.", "At charge +1, in r²SCAN, the highest filled level lies over the conduction edge or within 0.6 eV of it, so in a larger cell the band may take its electrons.", "In r²SCAN, HSE06 and relaxed HSE06, the other charge is the stable one after that hop."], "note_on_the_runs": "A run of rough relaxations has up to four, with the time of all and the steps of the longest.", "run_times": ["rough r²SCAN relaxations of a search, in our DFT code, 65 runs (173 to 174 atoms): 76 to 2,111 s each on 4 vCPUs (AMD EPYC, Intel Xeon).", "relaxations with a learned potential, and not DFT, 4 runs (173 atoms): 4 to 9 s each on one shared H100.", "r²SCAN relaxation and single point, in our DFT code, 6 runs (173 to 174 atoms): 181 to 610 s each on 8 vCPUs (AMD EPYC, Intel Xeon).", "single points in HSE06, DD-PBE0, HISS, with the search for lower states, in our DFT code, 4 runs (173 to 174 atoms): 43 to 112 s each on one H100.", "HSE06 relaxation and single point, in our DFT code, 4 runs (173 to 174 atoms): 23 to 53 s each on one H100.", "the molecule O₂ in each method, in our DFT code (2 atoms): 42 s on one H200.", "r²SCAN force constants by finite differences, in our DFT code (174 atoms): 534 s on 8 vCPUs (Intel Xeon).", "single points in r²SCAN, HSE06, DD-PBE0, HISS, with the search for lower states, in our DFT code (174 atoms): 133 s on one H100.", "single points in HSE06, with the search for lower states, in our DFT code (174 atoms): 41 s on one H100."]}